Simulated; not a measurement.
{"formula": "Cd3SeS2", "space_group": "Fdd2", "property": "point defect", "of": {"defect": "S vacancy", "site": ["S", "8a", 0, 0, 0.1292]}, "method": {"name": "r²SCAN+rVV10 supercell at one k-point, searched from several starting structures in PBEsol, corrected for its size, and set against HSE06's band edges", "program": "VASP 6.6.1, with our DFT code for the band edges and the permittivity, and pydefect 0.10.1 for the correction", "known_error": "Seven anion vacancies' levels were 0.6 eV from measured ones on average; formation energies were 0.5 eV off for Schottky and Frenkel pairs, nearly all in halides, and a like calculation of neutral oxygen vacancies was 0.8 eV off."}, "notes": ["The remaining notes are on the crystal's structure and ground state.", "The gap in r²SCAN+rVV10 is typically 20 to 30% too narrow, by our tests."], "caution": "Some of these results are doubtful; see the notes after them.", "values": {"host_band_gap_eV": 1.89, "stable_charges": [2, 0], "further_charges_may_be_stable": true, "transition_levels": [{"charges": "+2/0", "above_valence_band_eV": 0.98, "below_conduction_band_eV": 0.91}], "formation_energy_with_fermi_level_at_valence_band_top_eV": {"+2": -0.67, "+1": 0.86, "0": 1.29}, "formation_energy_with_fermi_level_in_mid_gap_eV": 1.22, "growth_for_these_energies": {"favours_the_defect": "most", "chemical_potentials_from_elements_at_0_K_eV": {"S": -1.57}, "in_equilibrium_with": ["elemental Cd", "solid CdS from the Materials Project"]}, "opposite_growth": {"chemical_potentials_from_elements_at_0_K_eV": {"S": -0.12}, "in_equilibrium_with": ["elemental Se", "solid CdS from the Materials Project", "solid CdSe from the Materials Project"], "adds_to_formation_energy_eV": 1.45}}, "structure": {"cell": {"a": 8.391, "b": 25.18, "c": 11.857}, "sites": [["Cd", "16b", 0.0003, 0.2462, 0], ["Cd", "16b", 0.007, 0.0815, 0.5045], ["Cd", "16b", 0.0073, 0.4174, 0.5066], ["Se", "16b", 0.0007, 0.3317, 0.1283], ["S", "8a", 0, 0, 0.1292], ["S", "8a", 0, 0, 0.6293], ["S", "16b", 0.0004, 0.1656, 0.1284]], "relaxed_in": "r²SCAN+rVV10", "starting_structure": "a calculated one from the Alexandria database"}, "ground_state": {"method": "r²SCAN+rVV10", "program": "our DFT code", "energy_above_hull_meV_per_atom": 5, "magnetic_order": "none"}, "notes_on_the_results": {"notes": ["Charges from +2 to 0 were calculated, in a supercell of 72 atoms whose images lie 11.9 Å apart. There, at one mean-value k-point, away from Γ, VASP relaxed nine defect structures with PBEsol, and then, with r²SCAN+rVV10, the best at each charge that the defect held. A relaxation stops, often at its first step in the second functional, once it is predicted to gain under 4 meV more in the first or 8 meV in the second, and that gain is counted. One that runs out of steps may have up to 50 meV left. The size correction (after Kumagai and Oba) uses a static permittivity of 9.3. Of three sites it is on the one that is lowest at a charge of +2, by 0.01 and 0.02 eV in PBEsol. Its other charges were started only there, and on another site its levels may differ.", "Aligned by the mean electrostatic potential, HSE06's valence-band top lies 0.33 eV below r²SCAN+rVV10's, and its conduction-band bottom 0.26 eV above r²SCAN+rVV10's, whose gap is 1.31 eV with the supercell's settings. Unless it is said below, a deep level stays put while those edges move, so its depth changes by that edge's shift.", "The level (+2/0) takes more than one electron at once (negative U), and there the charge +1 lies 0.55 eV higher.", "At a charge of +2, its 4 nearest Cd (at first 2.54 Å away) move about 0.65 Å outwards. At a charge of 0, its 4 nearest Cd (at first 2.54 Å away) move by up to 0.5 Å outwards and 0.6 Å inwards.", "These energies put the crystal 5 meV per atom above its competing phases of other formulas, which is within the functional's error, so it is taken as level with them, which narrows the chemical potentials' range or fixes them.", "No run was made at a negative charge, since the search stops where PBEsol shows no level of the defect's own for more electrons, so such a state isn't ruled out.", "With the Fermi level less than 0.34 eV above the valence-band top its energy is below zero, so it would form until it had pushed the Fermi level back."]}, "run_times": {"this_property": ["Our DFT code, r²SCAN single point (24 atoms, 25 k-points): 76 s on 4 vCPUs (AMD EPYC).", "Our DFT code, r²SCAN single point (24 atoms, 75 k-points): 25 s on 16 vCPUs (AMD EPYC).", "Our DFT code, r²SCAN single point with band energies (24 atoms, 25 k-points, bands at 33 k-points): 31 s on 16 vCPUs (AMD EPYC).", "Our DFT code, r²SCAN single point with band energies (24 atoms, 25 k-points, bands at 4 k-points): 43 s on 4 vCPUs (AMD EPYC).", "Our DFT code, HSE06 single point (24 atoms, 32 k-points): 5.1 min on 32 vCPUs (AMD EPYC).", "Our DFT code, r²SCAN single point with band energies (24 atoms, 32 k-points, bands at 4 k-points): 32 s on 4 vCPUs (AMD EPYC).", "Our DFT code, r²SCAN DFPT Γ-point phonons, permittivity and Born charges with their ground state (24 atoms, 48 k-points, 160-point k-mesh for the density and further k-points of its own for the field's response): 8.0 min on 16 vCPUs (AMD EPYC).", "pydefect, finite-size charge corrections, 9 runs: 2 to 3 s each on 4 vCPUs (AMD EPYC), summing to 23 s.", "Its runs, timed or not, include those on the perfect crystal, and any on an element, but not those behind its hull of competing phases."]}}